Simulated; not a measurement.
{"formula": "La2TiO5", "space_group": "Pnma", "property": "vacancy", "of": {"defect": "La vacancy", "site": ["La", "4c", 0.1364, 0.25, 0.5608], "charge": 0}, "method": {"name": "r²SCAN supercell, relaxed in a fixed cell", "program": "dft", "known_error": "In 25 pure metals the vacancy's energy was 0.3 eV from the measured one on average and up to 1.1 eV off, and five vacancies other than O's in compounds with a gap were 0.2 to 1.1 eV too low; no alloy or metallic compound was checked, and of magnetic compounds only two oxides, whose O vacancies were 0.3 and 0.9 eV too high."}, "notes": ["Those differ slightly, which adds to the error of any difference between the runs, and can by itself fail a check.", "It is in a supercell of 96 atoms that repeats every 11.0 Å.", "In the compound the chemical potential of La is at most its element's, and wherever it is lower, the vacancy costs less by as much.", "Only the neutral defect was calculated, though in a crystal with a gap a charged one may cost less.", "An element's sites are numbered in the order in which the structure lists them.", "The remaining notes are on the crystal's structure and ground state.", "In a wide-gap oxide of Ti, V, Nb, Ta, Mo or W, the gap in r²SCAN is typically 0 to 15% below the measured edge of absorption, by our tests."], "caution": "Some of these results are doubtful; see the notes after them.", "structure": {"cell": {"a": 11.038, "b": 3.929, "c": 11.431}, "sites": [["La", "4c", 0.096, 0.25, 0.2157], ["La", "4c", 0.1364, 0.25, 0.5608], ["Ti", "4c", 0.1935, 0.25, 0.8722], ["O", "4c", 0.0385, 0.25, 0.8299], ["O", "4c", 0.2264, 0.25, 0.0337], ["O", "4c", 0.2618, 0.25, 0.3758], ["O", "4c", 0.2811, 0.25, 0.7298], ["O", "4c", 0.4915, 0.25, 0.102]], "relaxed_in": "r²SCAN", "starting_structure": "a measured one from the Crystallography Open Database"}, "values": {"formation_energy_with_its_atom_put_in_its_element_eV": 12.69, "the_same_with_no_atom_moved_eV": 15.36, "element_as": "double hcp La (space group P6_3/mmc)", "change_of_net_moment_muB": 1.0}, "ground_state": {"method": "r²SCAN", "program": "dft", "energy_above_hull_meV_per_atom": 0, "magnetic_order": "none"}, "notes_on_the_results": {"notes": ["Of the sites that DFT relaxed, the cheapest is La2.", "Relaxing moves the nearest atoms: 7 O by between 0.29 Å inwards and 1.04 Å outwards. That counts only the distance from the site, and the whole move is up to 2.53 Å. The distances that shorten by 0.4 Å or more, to under 3.6 Å, are 1 O–O from 2.99 to 1.35 Å, 2 La–O from 4.87 to 2.92 Å, 2 La–O from 4.51 to 3.57 Å, 2 O–Ti from 4.19 to 3.38 Å, 1 O–O from 4.03 to 2.95 Å, 2 O–O from 3.88 to 3.05 Å and 4 more, which may include new bonds.", "The crystal's gap in r²SCAN is 3.84 eV, and the vacancy leaves 1.0 empty states in it, about 0.9 eV above the valence band.", "Many real oxides, nitrides and halides trap a hole on one or two anions beside a cation's vacancy, and a functional without exact exchange tends to spread it. So such a vacancy's empty levels may lie much deeper in the gap, and nothing here shows that it is a shallow acceptor.", "A learned potential (PET-OMat) gave DFT its first guesses. It also pushed the atoms around this vacancy to look for other minima, and the lowest that it reached in that way led DFT to the form that counts. Such a search can miss a still lower one. Eight further starting structures for DFT had a new bond between two of the vacancy's anions. Those gave no clearly lower form. Also relaxed: La1 from a pushed guess, 0.25 eV higher (its largest move is O's 2.28 Å and its shortest new contact is O–O at 1.33 Å); La2 from a starting structure with bonded anions, 0.58 eV higher (its largest move is O's 1.29 Å and its shortest new contact is O–O at 1.34 Å); La2 from a starting structure with bonded anions, 0.78 eV higher (its largest move is O's 1.69 Å and its shortest new contact is O–O at 1.33 Å); La2 from a starting structure with bonded anions, 0.82 eV higher; La1 from a starting structure with bonded anions, 0.97 eV higher; La1 from a starting structure with bonded anions, 0.99 eV higher; La1 from a starting structure with bonded anions, 1.27 eV higher; La2 from its first guess, 1.32 eV higher; La1 from the undistorted crystal, 1.64 eV higher."]}, "run_times": {"this_property": ["The learned potential PET-OMat, relaxations of a supercell with a vacancy (95 atoms, 2 defect positions): 2.6 min on 16 vCPUs (AMD EPYC).", "r²SCAN relaxation in a fixed cell, 27 runs (4 k-points): from 38 s (95 atoms, 8 steps) to 3.0 min (95 atoms, spin-polarised, 13 steps) on 16 vCPUs, summing to 45 min.", "r²SCAN single point, 30 runs: from 12 s (32 atoms, 81 k-points) to 2.7 min (95 atoms, 3×3×3 k-mesh, spin-polarised) on 16 vCPUs, summing to 28 min.", "r²SCAN single point (32 atoms, 12 k-points): 18 s on 4 vCPUs (Intel Xeon 6975P-C).", "r²SCAN single point, 5 runs (95 atoms, 4 k-points, spin-polarised): 2.2 to 3.5 min each on 16 vCPUs (AMD EPYC), summing to 15 min.", "Together these used 24 vCPU-hours.", "Its runs, timed or not, include those on the perfect crystal, but not any shared ones behind its element's energy."]}}